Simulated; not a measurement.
{"material": "amorphous Lu₀.₉Si₀.₁O₁.₅₅ on GaN", "family": "amorphous insulators on GaN and silicon carbide", "design": {"channel": "GaN", "host": "Lu", "guest": "Si", "share": 0.1, "nitrogen": 0}, "what": "one periodic stack of amorphous Lu₀.₉Si₀.₁O₁.₅₅ and GaN(0001), with two interfaces", "formula": "Ga120Lu36H18N120O71Si4", "method": "Quenched from the melt with the learned potential PET-MAD, and partly relaxed in r²SCAN with the channel's inner planes held. The barriers use this stack's line-up, HSE06 edges for the channel, and dielectric-dependent PBE0 edges for the vibrating glass. The channel is two mirrored halves, whose backs are capped with hydrogen and face each other across a gap.", "check_against_measurements": {"summary": "Barriers for holes were compared with 18 photoemission values from three groups, mostly of simple oxides on GaN. A change of insulator within one group's values was 0.63 eV off, against 1.03 eV for predicting no change, but among the metal oxides alone it was hardly better than predicting no change. Barriers for electrons failed the same check (1.6 eV off, no better than no change), and oxynitrides, the interface's own dipole and the other properties are unchecked.", "properties": {"barrier for holes": {"bar": "missed, with an error in a change of 0.63 eV, where 0.5 was allowed and predicting no change gives 1.03", "least_change_taken_as_resolved": "0.65 eV"}}, "failed": {"barrier for electrons": "an error in a change of 1.63 eV, against a bar of 0.50 and 1.60 for predicting no change"}}, "known_limit": "Against 12 measured cases on GaN and SiC, ten of this method's conduction edges were within about 0.8 eV, as often high as low. MgO's was about 3 eV too low, and that of an oxide of Al and Ti 1.5 eV too high. So a change in the barrier for electrons between insulators was no better than predicting none.", "caveats": ["By our own rule, a cell is partly crystallised if its cations' strongest Bragg peak is over half a perfect crystal's. Glassy ones have 0.15 to 0.4 of it, and some lie between.", "The hybrid's gaps of these glasses can miss those of real films by about 2 eV either way. Silica's is 9.9 eV against a measured 8.9 (Afanas'ev and Stesmans, 2000), and MgO's barriers on GaN are 2.3 eV for holes and 0.1 for electrons, against a measured 1.2 and 2.8 (Supardan and colleagues, 2019)."], "quench_ps": 13.8, "partly_crystallised": false, "strongest_bragg_peak_of_the_cations": 0.282, "barriers_ev": {"electrons": 2.159, "holes": 0.565}, "r2scan_gap_at_one_k_point_ev": 2.014, "largest_force_left_ev_angstrom": 0.225, "structure_from_learned_potential": {"lattice_angstrom": [[9.567, 5.524, 0.0], [-9.567, 5.524, 0.0], [0.0, 0.0, 44.86]], "sites_fractional": [["Ga", 0.9999, 0.5072, 0.6228], ["Ga", 0.1648, 0.8431, 0.6263], ["Ga", 0.0039, 0.0103, 0.6259], ["Ga", 0.1678, 0.3419, 0.6227], ["Ga", 0.3281, 0.677, 0.624], ["Ga", 0.3377, 0.1759, 0.6257], ["Ga", 0.4994, 0.5151, 0.6224], ["Ga", 0.6671, 0.838, 0.618], ["Ga", 0.5041, 0.007, 0.6297], ["Ga", 0.6684, 0.3424, 0.6251], ["Ga", 0.8327, 0.6731, 0.6259], ["Ga", 0.8329, 0.1791, 0.6291], ["N", 0.162, 0.6761, 0.61], ["N", 0.3379, 0.0063, 0.6127], ["N", 0.1704, 0.1741, 0.6105], ["N", 0.3316, 0.5114, 0.6093], ["N", 0.5011, 0.8418, 0.6117], ["N", 0.5031, 0.3452, 0.6117], ["N", 0.6709, 0.6752, 0.6086], ["N", 0.8332, 0.0113, 0.6134], ["N", 0.6662, 0.1728, 0.6128], ["N", 0.8324, 0.5072, 0.6103], ["N", 0.9983, 0.841, 0.6113], ["N", 0.9964, 0.3365, 0.611], ["Ga", 0.1657, 0.6681, 0.5669], ["Ga", 0.3341, 0.0005, 0.5685], ["Ga", 0.1677, 0.1672, 0.5673], ["Ga", 0.3329, 0.5013, 0.5665], ["Ga", 0.4984, 0.8346, 0.567], ["Ga", 0.5004, 0.3342, 0.5676], ["Ga", 0.6679, 0.6665, 0.5657], ["Ga", 0.8357, 0.0037, 0.5675], ["Ga", 0.6664, 0.1668, 0.5685], ["Ga", 0.8329, 0.5009, 0.5671], ["Ga", 1.0, 0.8338, 0.5679], ["Ga", 0.9989, 0.3331, 0.5673], ["N", 0.0, 0.5, 0.5533], ["N", 0.1667, 0.8333, 0.5533], ["N", 0.0, 0.0, 0.5533], ["N", 0.1667, 0.3333, 0.5533], ["N", 0.3333, 0.6667, 0.5533], ["N", 0.3333, 0.1667, 0.5533], ["N", 0.5, 0.5, 0.5533], ["N", 0.6667, 0.8333, 0.5533], ["N", 0.5, 0.0, 0.5533], ["N", 0.6667, 0.3333, 0.5533], ["N", 0.8333, 0.6667, 0.5533], ["N", 0.8333, 0.1667, 0.5533], ["Ga", 0.0, 0.5, 0.5097], ["Ga", 0.1667, 0.8333, 0.5097], ["Ga", 0.0, 0.0, 0.5097], ["Ga", 0.1667, 0.3333, 0.5097], ["Ga", 0.3333, 0.6667, 0.5097], ["Ga", 0.3333, 0.1667, 0.5097], ["Ga", 0.5, 0.5, 0.5097], ["Ga", 0.6667, 0.8333, 0.5097], ["Ga", 0.5, 0.0, 0.5097], ["Ga", 0.6667, 0.3333, 0.5097], ["Ga", 0.8333, 0.6667, 0.5097], ["Ga", 0.8333, 0.1667, 0.5097], ["N", 0.1667, 0.6667, 0.4954], ["N", 0.3333, 1.0, 0.4954], ["N", 0.1667, 0.1667, 0.4954], ["N", 0.3333, 0.5, 0.4954], ["N", 0.5, 0.8333, 0.4954], ["N", 0.5, 0.3333, 0.4954], ["N", 0.6667, 0.6667, 0.4954], ["N", 0.8333, 1.0, 0.4954], ["N", 0.6667, 0.1667, 0.4954], ["N", 0.8333, 0.5, 0.4954], ["N", 0.0, 0.8333, 0.4954], ["N", 1.0, 0.3333, 0.4954], ["Ga", 0.1667, 0.6667, 0.4518], ["Ga", 0.3333, 1.0, 0.4518], ["Ga", 0.1667, 0.1667, 0.4518], ["Ga", 0.3333, 0.5, 0.4518], ["Ga", 0.5, 0.8333, 0.4518], ["Ga", 0.5, 0.3333, 0.4518], ["Ga", 0.6667, 0.6667, 0.4518], ["Ga", 0.8333, 1.0, 0.4518], ["Ga", 0.6667, 0.1667, 0.4518], ["Ga", 0.8333, 0.5, 0.4518], ["Ga", 0.0, 0.8333, 0.4518], ["Ga", 1.0, 0.3333, 0.4518], ["N", 0.0, 0.5, 0.4375], ["N", 0.1667, 0.8333, 0.4375], ["N", 0.0, 0.0, 0.4375], ["N", 0.1667, 0.3333, 0.4375], ["N", 0.3333, 0.6667, 0.4375], ["N", 0.3333, 0.1667, 0.4375], ["N", 0.5, 0.5, 0.4375], ["N", 0.6667, 0.8333, 0.4375], ["N", 0.5, 0.0, 0.4375], ["N", 0.6667, 0.3333, 0.4375], ["N", 0.8333, 0.6667, 0.4375], ["N", 0.8333, 0.1667, 0.4375], ["Ga", 0.0, 0.5, 0.3939], ["Ga", 0.1667, 0.8333, 0.3939], ["Ga", 0.0, 0.0, 0.3939], ["Ga", 0.1667, 0.3333, 0.3939], ["Ga", 0.3333, 0.6667, 0.3939], ["Ga", 0.3333, 0.1667, 0.3939], ["Ga", 0.5, 0.5, 0.3939], ["Ga", 0.6667, 0.8333, 0.3939], ["Ga", 0.5, 0.0, 0.3939], ["Ga", 0.6667, 0.3333, 0.3939], ["Ga", 0.8333, 0.6667, 0.3939], ["Ga", 0.8333, 0.1667, 0.3939], ["N", 0.1667, 0.6667, 0.3796], ["N", 0.3333, 1.0, 0.3796], ["N", 0.1667, 0.1667, 0.3796], ["N", 0.3333, 0.5, 0.3796], ["N", 0.5, 0.8333, 0.3796], ["N", 0.5, 0.3333, 0.3796], ["N", 0.6667, 0.6667, 0.3796], ["N", 0.8333, 1.0, 0.3796], ["N", 0.6667, 0.1667, 0.3796], ["N", 0.8333, 0.5, 0.3796], ["N", 0.0, 0.8333, 0.3796], ["N", 1.0, 0.3333, 0.3796], ["H", 0.3333, 1.0, 0.3569], ["H", 0.1667, 0.1667, 0.3569], ["H", 0.3333, 0.5, 0.3569], ["H", 0.5, 0.8333, 0.3569], ["H", 0.6667, 0.6667, 0.3569], ["H", 0.6667, 0.1667, 0.3569], ["H", 0.8333, 0.5, 0.3569], ["H", 0.0, 0.8333, 0.3569], ["H", 1.0, 0.3333, 0.3569], ["Ga", 0.9964, 0.4953, 0.0009], ["Ga", 0.1626, 0.8295, 0.9989], ["Ga", 0.9989, 0.9954, 0.9999], ["Ga", 0.1672, 0.3323, 0.0011], ["Ga", 0.3386, 0.6654, 0.0012], ["Ga", 0.3346, 0.1654, 0.0014], ["Ga", 0.4989, 0.4951, 0.0031], ["Ga", 0.6696, 0.8388, 0.9979], ["Ga", 0.498, 0.9982, 0.9979], ["Ga", 0.6659, 0.3286, 0.0042], ["Ga", 0.8296, 0.6595, 0.9985], ["Ga", 0.8355, 0.1651, 0.0034], ["N", 0.1675, 0.6641, 0.0131], ["N", 0.3311, 0.9969, 0.013], ["N", 0.1677, 0.1639, 0.0142], ["N", 0.334, 0.4976, 0.0153], ["N", 0.5022, 0.8355, 0.0138], ["N", 0.4978, 0.3292, 0.0162], ["N", 0.6656, 0.6677, 0.0129], ["N", 0.8345, 0.9961, 0.0149], ["N", 0.6635, 0.1607, 0.0152], ["N", 0.8322, 0.4972, 0.0152], ["N", 0.9964, 0.8264, 0.014], ["N", 0.0023, 0.3339, 0.0157], ["Ga", 0.1669, 0.6666, 0.0575], ["Ga", 0.3333, 0.9991, 0.0575], ["Ga", 0.1665, 0.1661, 0.058], ["Ga", 0.333, 0.4998, 0.0586], ["Ga", 0.5012, 0.8343, 0.0575], ["Ga", 0.4992, 0.3326, 0.0593], ["Ga", 0.6676, 0.6682, 0.0574], ["Ga", 0.8334, 0.9985, 0.0582], ["Ga", 0.6656, 0.1649, 0.0585], ["Ga", 0.834, 0.5008, 0.0585], ["Ga", 0.9996, 0.8323, 0.0575], ["Ga", 0.0007, 0.3339, 0.0587], ["N", 0.0, 0.5, 0.0722], ["N", 0.1667, 0.8333, 0.0722], ["N", 0.0, 0.0, 0.0722], ["N", 0.1667, 0.3333, 0.0722], ["N", 0.3333, 0.6667, 0.0722], ["N", 0.3333, 0.1667, 0.0722], ["N", 0.5, 0.5, 0.0722], ["N", 0.6667, 0.8333, 0.0722], ["N", 0.5, 0.0, 0.0722], ["N", 0.6667, 0.3333, 0.0722], ["N", 0.8333, 0.6667, 0.0722], ["N", 0.8333, 0.1667, 0.0722], ["Ga", 0.0, 0.5, 0.1158], ["Ga", 0.1667, 0.8333, 0.1158], ["Ga", 0.0, 0.0, 0.1158], ["Ga", 0.1667, 0.3333, 0.1158], ["Ga", 0.3333, 0.6667, 0.1158], ["Ga", 0.3333, 0.1667, 0.1158], ["Ga", 0.5, 0.5, 0.1158], ["Ga", 0.6667, 0.8333, 0.1158], ["Ga", 0.5, 0.0, 0.1158], ["Ga", 0.6667, 0.3333, 0.1158], ["Ga", 0.8333, 0.6667, 0.1158], ["Ga", 0.8333, 0.1667, 0.1158], ["N", 0.1667, 0.6667, 0.1301], ["N", 0.3333, 1.0, 0.1301], ["N", 0.1667, 0.1667, 0.1301], ["N", 0.3333, 0.5, 0.1301], ["N", 0.5, 0.8333, 0.1301], ["N", 0.5, 0.3333, 0.1301], ["N", 0.6667, 0.6667, 0.1301], ["N", 0.8333, 1.0, 0.1301], ["N", 0.6667, 0.1667, 0.1301], ["N", 0.8333, 0.5, 0.1301], ["N", 0.0, 0.8333, 0.1301], ["N", 1.0, 0.3333, 0.1301], ["Ga", 0.1667, 0.6667, 0.1737], ["Ga", 0.3333, 1.0, 0.1737], ["Ga", 0.1667, 0.1667, 0.1737], ["Ga", 0.3333, 0.5, 0.1737], ["Ga", 0.5, 0.8333, 0.1737], ["Ga", 0.5, 0.3333, 0.1737], ["Ga", 0.6667, 0.6667, 0.1737], ["Ga", 0.8333, 1.0, 0.1737], ["Ga", 0.6667, 0.1667, 0.1737], ["Ga", 0.8333, 0.5, 0.1737], ["Ga", 0.0, 0.8333, 0.1737], ["Ga", 1.0, 0.3333, 0.1737], ["N", 0.0, 0.5, 0.188], ["N", 0.1667, 0.8333, 0.188], ["N", 0.0, 0.0, 0.188], ["N", 0.1667, 0.3333, 0.188], ["N", 0.3333, 0.6667, 0.188], ["N", 0.3333, 0.1667, 0.188], ["N", 0.5, 0.5, 0.188], ["N", 0.6667, 0.8333, 0.188], ["N", 0.5, 0.0, 0.188], ["N", 0.6667, 0.3333, 0.188], ["N", 0.8333, 0.6667, 0.188], ["N", 0.8333, 0.1667, 0.188], ["Ga", 0.0, 0.5, 0.2316], ["Ga", 0.1667, 0.8333, 0.2316], ["Ga", 0.0, 0.0, 0.2316], ["Ga", 0.1667, 0.3333, 0.2316], ["Ga", 0.3333, 0.6667, 0.2316], ["Ga", 0.3333, 0.1667, 0.2316], ["Ga", 0.5, 0.5, 0.2316], ["Ga", 0.6667, 0.8333, 0.2316], ["Ga", 0.5, 0.0, 0.2316], ["Ga", 0.6667, 0.3333, 0.2316], ["Ga", 0.8333, 0.6667, 0.2316], ["Ga", 0.8333, 0.1667, 0.2316], ["N", 0.1667, 0.6667, 0.2459], ["N", 0.3333, 1.0, 0.2459], ["N", 0.1667, 0.1667, 0.2459], ["N", 0.3333, 0.5, 0.2459], ["N", 0.5, 0.8333, 0.2459], ["N", 0.5, 0.3333, 0.2459], ["N", 0.6667, 0.6667, 0.2459], ["N", 0.8333, 1.0, 0.2459], ["N", 0.6667, 0.1667, 0.2459], ["N", 0.8333, 0.5, 0.2459], ["N", 0.0, 0.8333, 0.2459], ["N", 1.0, 0.3333, 0.2459], ["H", 0.3333, 1.0, 0.2686], ["H", 0.1667, 0.1667, 0.2686], ["H", 0.3333, 0.5, 0.2686], ["H", 0.5, 0.8333, 0.2686], ["H", 0.6667, 0.6667, 0.2686], ["H", 0.6667, 0.1667, 0.2686], ["H", 0.8333, 0.5, 0.2686], ["H", 0.0, 0.8333, 0.2686], ["H", 1.0, 0.3333, 0.2686], ["O", 0.9854, 0.4859, 0.9591], ["Lu", 0.0727, 0.0803, 0.8731], ["O", 0.5182, 0.13, 0.7276], ["O", 0.4956, 0.6374, 0.8927], ["Lu", 0.8236, 0.5516, 0.7543], ["O", 0.4017, 0.1507, 0.8244], ["O", 0.6401, 0.3269, 0.9634], ["O", 0.5568, 0.8584, 0.7348], ["O", 0.7902, 0.9677, 0.7849], ["O", 0.1505, 0.4876, 0.9051], ["O", 0.8404, 0.1682, 0.9635], ["Lu", 0.2626, 0.9218, 0.828], ["O", 0.8113, 0.7055, 0.7821], ["O", 0.6874, 0.4495, 0.8458], ["Lu", 0.0312, 0.4052, 0.7451], ["Lu", 0.4864, 0.2876, 0.8657], ["O", 0.5019, 0.6032, 0.7739], ["O", 0.6688, 0.1767, 0.8516], ["O", 0.864, 0.4076, 0.7158], ["Lu", 0.0932, 0.4235, 0.8131], ["O", 0.6404, 0.1209, 0.788], ["O", 0.0157, 0.9899, 0.9597], ["O", 0.2972, 0.8944, 0.7823], ["Lu", 0.9989, 0.3172, 0.9342], ["O", 0.2184, 0.5738, 0.7198], ["O", 0.1543, 0.8544, 0.6676], ["Lu", 0.5959, 0.5339, 0.8082], ["Lu", 0.3506, 0.7514, 0.7554], ["O", 0.1663, 0.3256, 0.9605], ["O", 0.8428, 0.1707, 0.7505], ["Lu", 0.3548, 0.0274, 0.6936], ["O", 0.3981, 0.4128, 0.7107], ["Lu", 0.8774, 0.2077, 0.865], ["Lu", 0.3302, 0.5351, 0.6853], ["O", 0.8762, 0.2138, 0.8118], ["Lu", 0.9664, 0.8105, 0.9313], ["O", 0.637, 0.9818, 0.888], ["O", 0.1126, 0.2737, 0.8481], ["Si", 0.7808, 0.1126, 0.7847], ["Lu", 0.9043, 0.894, 0.8128], ["O", 0.6631, 0.8508, 0.9558], ["Lu", 0.686, 0.7677, 0.7507], ["O", 0.2451, 0.5716, 0.843], ["Lu", 0.3003, 0.4543, 0.8717], ["O", 0.7265, 0.7155, 0.8371], ["O", 0.144, 0.986, 0.9084], ["Lu", 0.0015, 0.0953, 0.7502], ["O", 0.9926, 0.1588, 0.9072], ["O", 0.4943, 0.0044, 0.9564], ["O", 0.8196, 0.6357, 0.9579], ["Lu", 0.1835, 0.6467, 0.938], ["O", 0.1607, 0.8193, 0.9574], ["O", 0.8236, 0.2175, 0.6715], ["O", 0.1175, 0.2821, 0.7252], ["Lu", 0.7677, 0.3418, 0.8164], ["Lu", 0.65, 0.056, 0.7129], ["Lu", 0.681, 0.0479, 0.9346], ["O", 0.4963, 0.4673, 0.9607], ["O", 0.3583, 0.267, 0.7723], ["Lu", 0.4877, 0.1765, 0.7739], ["O", 0.2924, 0.2617, 0.892], ["O", 0.3012, 0.6894, 0.6637], ["O", 0.9985, 0.7133, 0.7264], ["Lu", 0.5212, 0.6518, 0.9379], ["O", 0.0701, 0.9939, 0.78], ["O", 0.5137, 0.5727, 0.6612], ["Lu", 0.8538, 0.6449, 0.863], ["O", 0.9801, 0.4986, 0.6645], ["Lu", 0.8043, 0.4516, 0.9296], ["O", 0.5198, 0.0111, 0.671], ["Lu", 0.138, 0.6809, 0.6932], ["O", 0.6504, 0.3934, 0.783], ["O", 0.1223, 0.2808, 0.7833], ["O", 0.8086, 0.672, 0.6661], ["Lu", 0.3191, 0.4198, 0.755], ["Lu", 0.1425, 0.8875, 0.7522], ["Si", 0.8411, 0.3709, 0.6805], ["O", 0.8084, 0.2701, 0.9106], ["O", 0.8579, 0.922, 0.7235], ["Lu", 0.3231, 0.9728, 0.9239], ["O", 0.0132, 0.0292, 0.6662], ["Lu", 0.2358, 0.2099, 0.812], ["O", 0.5787, 0.3819, 0.9135], ["Si", 0.5151, 0.3393, 0.9468], ["O", 0.701, 0.6074, 0.7256], ["O", 0.8282, 0.785, 0.8951], ["Si", 0.5461, 0.0358, 0.8673], ["Lu", 0.606, 0.4895, 0.689], ["O", 0.1633, 0.0308, 0.7185], ["O", 0.2157, 0.5455, 0.7745], ["O", 0.3674, 0.193, 0.9557], ["Lu", 0.1239, 0.6212, 0.8701], ["O", 0.3547, 0.1905, 0.6666], ["O", 0.1198, 0.0077, 0.835], ["Lu", 0.6823, 0.8164, 0.8717], ["O", 0.9529, 0.6185, 0.9032], ["O", 0.4346, 0.9128, 0.8469], ["Lu", 0.1711, 0.1675, 0.9345], ["O", 0.8648, 0.0017, 0.8522], ["O", 0.9468, 0.4255, 0.849], ["Lu", 0.1878, 0.2036, 0.6893], ["O", 0.2803, 0.8467, 0.7228], ["O", 0.6978, 0.3668, 0.6678], ["O", 0.4675, 0.095, 0.8894], ["O", 0.4112, 0.4049, 0.8365], ["O", 0.9334, 0.4602, 0.7814], ["O", 0.0548, 0.7383, 0.8429], ["Lu", 0.9493, 0.8443, 0.6932], ["O", 0.2624, 0.785, 0.9027], ["O", 0.182, 0.3604, 0.6629], ["O", 0.3552, 0.6563, 0.96]]}, "structure_after_r2scan": {"lattice_angstrom": [[9.567, 5.524, 0.0], [-9.567, 5.524, 0.0], [0.0, 0.0, 44.86]], "sites_fractional": [["Ga", 0.0004, 0.5042, 0.623], ["Ga", 0.1657, 0.8394, 0.6267], ["Ga", 0.0047, 0.0066, 0.6261], ["Ga", 0.1685, 0.3383, 0.6228], ["Ga", 0.3286, 0.6732, 0.6243], ["Ga", 0.3387, 0.1719, 0.626], ["Ga", 0.5002, 0.5127, 0.6229], ["Ga", 0.667, 0.8346, 0.619], ["Ga", 0.5055, 0.0037, 0.6299], ["Ga", 0.6693, 0.3391, 0.6254], ["Ga", 0.8334, 0.6701, 0.6259], ["Ga", 0.8338, 0.1757, 0.6288], ["N", 0.1626, 0.6729, 0.6101], ["N", 0.3388, 0.003, 0.6126], ["N", 0.1713, 0.1707, 0.6105], ["N", 0.3326, 0.5084, 0.6092], ["N", 0.5014, 0.8386, 0.6116], ["N", 0.5041, 0.3427, 0.6119], ["N", 0.6714, 0.6728, 0.6087], ["N", 0.8338, 0.008, 0.6133], ["N", 0.667, 0.1703, 0.6125], ["N", 0.833, 0.5041, 0.6103], ["N", 0.9995, 0.838, 0.6113], ["N", 0.9977, 0.3343, 0.6109], ["Ga", 0.1657, 0.6679, 0.5673], ["Ga", 0.3342, 0.9999, 0.5688], ["Ga", 0.1679, 0.1668, 0.5676], ["Ga", 0.333, 0.5011, 0.5668], ["Ga", 0.4987, 0.8345, 0.5674], ["Ga", 0.5005, 0.334, 0.568], ["Ga", 0.668, 0.6665, 0.5661], ["Ga", 0.8354, 0.0032, 0.5679], ["Ga", 0.6663, 0.1665, 0.5687], ["Ga", 0.8329, 0.5006, 0.5674], ["Ga", 0.0002, 0.8335, 0.5682], ["Ga", 0.9991, 0.333, 0.5676], ["N", 0.0, 0.5, 0.5533], ["N", 0.1667, 0.8333, 0.5533], ["N", 0.0, 0.0, 0.5533], ["N", 0.1667, 0.3333, 0.5533], ["N", 0.3333, 0.6667, 0.5533], ["N", 0.3333, 0.1667, 0.5533], ["N", 0.5, 0.5, 0.5533], ["N", 0.6667, 0.8333, 0.5533], ["N", 0.5, 0.0, 0.5533], ["N", 0.6667, 0.3333, 0.5533], ["N", 0.8333, 0.6667, 0.5533], ["N", 0.8333, 0.1667, 0.5533], ["Ga", 0.0, 0.5, 0.5097], ["Ga", 0.1667, 0.8333, 0.5097], ["Ga", 0.0, 0.0, 0.5097], ["Ga", 0.1667, 0.3333, 0.5097], ["Ga", 0.3333, 0.6667, 0.5097], ["Ga", 0.3333, 0.1667, 0.5097], ["Ga", 0.5, 0.5, 0.5097], ["Ga", 0.6667, 0.8333, 0.5097], ["Ga", 0.5, 0.0, 0.5097], ["Ga", 0.6667, 0.3333, 0.5097], ["Ga", 0.8333, 0.6667, 0.5097], ["Ga", 0.8333, 0.1667, 0.5097], ["N", 0.1667, 0.6667, 0.4954], ["N", 0.3333, 1.0, 0.4954], ["N", 0.1667, 0.1667, 0.4954], ["N", 0.3333, 0.5, 0.4954], ["N", 0.5, 0.8333, 0.4954], ["N", 0.5, 0.3333, 0.4954], ["N", 0.6667, 0.6667, 0.4954], ["N", 0.8333, 1.0, 0.4954], ["N", 0.6667, 0.1667, 0.4954], ["N", 0.8333, 0.5, 0.4954], ["N", 0.0, 0.8333, 0.4954], ["N", 1.0, 0.3333, 0.4954], ["Ga", 0.1667, 0.6667, 0.4518], ["Ga", 0.3333, 1.0, 0.4518], ["Ga", 0.1667, 0.1667, 0.4518], ["Ga", 0.3333, 0.5, 0.4518], ["Ga", 0.5, 0.8333, 0.4518], ["Ga", 0.5, 0.3333, 0.4518], ["Ga", 0.6667, 0.6667, 0.4518], ["Ga", 0.8333, 1.0, 0.4518], ["Ga", 0.6667, 0.1667, 0.4518], ["Ga", 0.8333, 0.5, 0.4518], ["Ga", 0.0, 0.8333, 0.4518], ["Ga", 1.0, 0.3333, 0.4518], ["N", 0.0, 0.5, 0.4375], ["N", 0.1667, 0.8333, 0.4375], ["N", 0.0, 0.0, 0.4375], ["N", 0.1667, 0.3333, 0.4375], ["N", 0.3333, 0.6667, 0.4375], ["N", 0.3333, 0.1667, 0.4375], ["N", 0.5, 0.5, 0.4375], ["N", 0.6667, 0.8333, 0.4375], ["N", 0.5, 0.0, 0.4375], ["N", 0.6667, 0.3333, 0.4375], ["N", 0.8333, 0.6667, 0.4375], ["N", 0.8333, 0.1667, 0.4375], ["Ga", 0.0, 0.5, 0.3939], ["Ga", 0.1667, 0.8333, 0.3939], ["Ga", 0.0, 0.0, 0.3939], ["Ga", 0.1667, 0.3333, 0.3939], ["Ga", 0.3333, 0.6667, 0.3939], ["Ga", 0.3333, 0.1667, 0.3939], ["Ga", 0.5, 0.5, 0.3939], ["Ga", 0.6667, 0.8333, 0.3939], ["Ga", 0.5, 0.0, 0.3939], ["Ga", 0.6667, 0.3333, 0.3939], ["Ga", 0.8333, 0.6667, 0.3939], ["Ga", 0.8333, 0.1667, 0.3939], ["N", 0.1667, 0.6667, 0.3796], ["N", 0.3333, 1.0, 0.3796], ["N", 0.1667, 0.1667, 0.3796], ["N", 0.3333, 0.5, 0.3796], ["N", 0.5, 0.8333, 0.3796], ["N", 0.5, 0.3333, 0.3796], ["N", 0.6667, 0.6667, 0.3796], ["N", 0.8333, 1.0, 0.3796], ["N", 0.6667, 0.1667, 0.3796], ["N", 0.8333, 0.5, 0.3796], ["N", 0.0, 0.8333, 0.3796], ["N", 1.0, 0.3333, 0.3796], ["H", 0.3333, 1.0, 0.3569], ["H", 0.1667, 0.1667, 0.3569], ["H", 0.3333, 0.5, 0.3569], ["H", 0.5, 0.8333, 0.3569], ["H", 0.6667, 0.6667, 0.3569], ["H", 0.6667, 0.1667, 0.3569], ["H", 0.8333, 0.5, 0.3569], ["H", 0.0, 0.8333, 0.3569], ["H", 1.0, 0.3333, 0.3569], ["Ga", 0.9978, 0.4938, 0.0001], ["Ga", 0.1621, 0.8248, 0.9983], ["Ga", 0.9988, 0.992, 0.9998], ["Ga", 0.1664, 0.3291, 0.0012], ["Ga", 0.3436, 0.6632, 1.0], ["Ga", 0.3343, 0.1625, 0.0013], ["Ga", 0.4956, 0.4924, 0.0022], ["Ga", 0.668, 0.8356, 0.9977], ["Ga", 0.4971, 0.9952, 0.9979], ["Ga", 0.6656, 0.3264, 0.0042], ["Ga", 0.8257, 0.6574, 0.9985], ["Ga", 0.8342, 0.1624, 0.0033], ["N", 0.1697, 0.6613, 0.0129], ["N", 0.33, 0.9939, 0.013], ["N", 0.1674, 0.1607, 0.0143], ["N", 0.3325, 0.4936, 0.0156], ["N", 0.5033, 0.8346, 0.0141], ["N", 0.4977, 0.3275, 0.016], ["N", 0.6624, 0.6643, 0.0132], ["N", 0.8347, 0.994, 0.0148], ["N", 0.6626, 0.1585, 0.0153], ["N", 0.8328, 0.4962, 0.0146], ["N", 0.9956, 0.8221, 0.0138], ["N", 0.0011, 0.3315, 0.0155], ["Ga", 0.1676, 0.6662, 0.057], ["Ga", 0.333, 0.9987, 0.0572], ["Ga", 0.1665, 0.1657, 0.0578], ["Ga", 0.333, 0.4995, 0.0584], ["Ga", 0.5011, 0.8341, 0.0573], ["Ga", 0.499, 0.3326, 0.059], ["Ga", 0.6668, 0.6676, 0.0572], ["Ga", 0.8333, 0.9982, 0.0579], ["Ga", 0.6653, 0.1644, 0.0584], ["Ga", 0.8343, 0.5009, 0.058], ["Ga", 0.9995, 0.8315, 0.0572], ["Ga", 0.0006, 0.3339, 0.0584], ["N", 0.0, 0.5, 0.0722], ["N", 0.1667, 0.8333, 0.0722], ["N", 0.0, 0.0, 0.0722], ["N", 0.1667, 0.3333, 0.0722], ["N", 0.3333, 0.6667, 0.0722], ["N", 0.3333, 0.1667, 0.0722], ["N", 0.5, 0.5, 0.0722], ["N", 0.6667, 0.8333, 0.0722], ["N", 0.5, 0.0, 0.0722], ["N", 0.6667, 0.3333, 0.0722], ["N", 0.8333, 0.6667, 0.0722], ["N", 0.8333, 0.1667, 0.0722], ["Ga", 0.0, 0.5, 0.1158], ["Ga", 0.1667, 0.8333, 0.1158], ["Ga", 0.0, 0.0, 0.1158], ["Ga", 0.1667, 0.3333, 0.1158], ["Ga", 0.3333, 0.6667, 0.1158], ["Ga", 0.3333, 0.1667, 0.1158], ["Ga", 0.5, 0.5, 0.1158], ["Ga", 0.6667, 0.8333, 0.1158], ["Ga", 0.5, 0.0, 0.1158], ["Ga", 0.6667, 0.3333, 0.1158], ["Ga", 0.8333, 0.6667, 0.1158], ["Ga", 0.8333, 0.1667, 0.1158], ["N", 0.1667, 0.6667, 0.1301], ["N", 0.3333, 1.0, 0.1301], ["N", 0.1667, 0.1667, 0.1301], ["N", 0.3333, 0.5, 0.1301], ["N", 0.5, 0.8333, 0.1301], ["N", 0.5, 0.3333, 0.1301], ["N", 0.6667, 0.6667, 0.1301], ["N", 0.8333, 1.0, 0.1301], ["N", 0.6667, 0.1667, 0.1301], ["N", 0.8333, 0.5, 0.1301], ["N", 0.0, 0.8333, 0.1301], ["N", 1.0, 0.3333, 0.1301], ["Ga", 0.1667, 0.6667, 0.1737], ["Ga", 0.3333, 1.0, 0.1737], ["Ga", 0.1667, 0.1667, 0.1737], ["Ga", 0.3333, 0.5, 0.1737], ["Ga", 0.5, 0.8333, 0.1737], ["Ga", 0.5, 0.3333, 0.1737], ["Ga", 0.6667, 0.6667, 0.1737], ["Ga", 0.8333, 1.0, 0.1737], ["Ga", 0.6667, 0.1667, 0.1737], ["Ga", 0.8333, 0.5, 0.1737], ["Ga", 0.0, 0.8333, 0.1737], ["Ga", 1.0, 0.3333, 0.1737], ["N", 0.0, 0.5, 0.188], ["N", 0.1667, 0.8333, 0.188], ["N", 0.0, 0.0, 0.188], ["N", 0.1667, 0.3333, 0.188], ["N", 0.3333, 0.6667, 0.188], ["N", 0.3333, 0.1667, 0.188], ["N", 0.5, 0.5, 0.188], ["N", 0.6667, 0.8333, 0.188], ["N", 0.5, 0.0, 0.188], ["N", 0.6667, 0.3333, 0.188], ["N", 0.8333, 0.6667, 0.188], ["N", 0.8333, 0.1667, 0.188], ["Ga", 0.0, 0.5, 0.2316], ["Ga", 0.1667, 0.8333, 0.2316], ["Ga", 0.0, 0.0, 0.2316], ["Ga", 0.1667, 0.3333, 0.2316], ["Ga", 0.3333, 0.6667, 0.2316], ["Ga", 0.3333, 0.1667, 0.2316], ["Ga", 0.5, 0.5, 0.2316], ["Ga", 0.6667, 0.8333, 0.2316], ["Ga", 0.5, 0.0, 0.2316], ["Ga", 0.6667, 0.3333, 0.2316], ["Ga", 0.8333, 0.6667, 0.2316], ["Ga", 0.8333, 0.1667, 0.2316], ["N", 0.1667, 0.6667, 0.2459], ["N", 0.3333, 1.0, 0.2459], ["N", 0.1667, 0.1667, 0.2459], ["N", 0.3333, 0.5, 0.2459], ["N", 0.5, 0.8333, 0.2459], ["N", 0.5, 0.3333, 0.2459], ["N", 0.6667, 0.6667, 0.2459], ["N", 0.8333, 1.0, 0.2459], ["N", 0.6667, 0.1667, 0.2459], ["N", 0.8333, 0.5, 0.2459], ["N", 0.0, 0.8333, 0.2459], ["N", 1.0, 0.3333, 0.2459], ["H", 0.3333, 1.0, 0.2686], ["H", 0.1667, 0.1667, 0.2686], ["H", 0.3333, 0.5, 0.2686], ["H", 0.5, 0.8333, 0.2686], ["H", 0.6667, 0.6667, 0.2686], ["H", 0.6667, 0.1667, 0.2686], ["H", 0.8333, 0.5, 0.2686], ["H", 0.0, 0.8333, 0.2686], ["H", 1.0, 0.3333, 0.2686], ["O", 0.9883, 0.4845, 0.9583], ["Lu", 0.0792, 0.0774, 0.8728], ["O", 0.5198, 0.1159, 0.7284], ["O", 0.4973, 0.6248, 0.8934], ["Lu", 0.8243, 0.5381, 0.755], ["O", 0.4021, 0.1376, 0.8244], ["O", 0.6408, 0.3216, 0.9633], ["O", 0.5579, 0.8452, 0.7355], ["O", 0.7922, 0.9532, 0.7856], ["O", 0.147, 0.4776, 0.9049], ["O", 0.8339, 0.1656, 0.9634], ["Lu", 0.2624, 0.91, 0.8283], ["O", 0.8122, 0.6921, 0.7824], ["O", 0.684, 0.4351, 0.8462], ["Lu", 0.0321, 0.3918, 0.7457], ["Lu", 0.483, 0.2761, 0.8659], ["O", 0.5039, 0.5915, 0.774], ["O", 0.669, 0.1639, 0.8514], ["O", 0.8645, 0.3947, 0.7158], ["Lu", 0.0952, 0.4123, 0.8135], ["O", 0.6396, 0.1037, 0.7883], ["O", 0.0199, 0.9799, 0.96], ["O", 0.2988, 0.8832, 0.7828], ["Lu", 0.9974, 0.3084, 0.934], ["O", 0.2157, 0.5625, 0.7201], ["O", 0.1562, 0.8455, 0.6678], ["Lu", 0.5932, 0.5186, 0.8081], ["Lu", 0.3516, 0.7396, 0.7562], ["O", 0.1603, 0.3132, 0.9609], ["O", 0.8419, 0.1557, 0.7509], ["Lu", 0.3589, 0.0167, 0.6944], ["O", 0.3981, 0.401, 0.7102], ["Lu", 0.8774, 0.195, 0.8653], ["Lu", 0.3288, 0.5256, 0.6859], ["O", 0.8772, 0.1999, 0.8123], ["Lu", 0.9676, 0.799, 0.931], ["O", 0.6347, 0.9717, 0.8882], ["O", 0.1153, 0.2651, 0.8479], ["Si", 0.7814, 0.0977, 0.7854], ["Lu", 0.9086, 0.8786, 0.8137], ["O", 0.6736, 0.8503, 0.9562], ["Lu", 0.6891, 0.7564, 0.7516], ["O", 0.2428, 0.5639, 0.844], ["Lu", 0.3026, 0.4499, 0.873], ["O", 0.7214, 0.7018, 0.8371], ["O", 0.1389, 0.9739, 0.9079], ["Lu", 0.0033, 0.0827, 0.7502], ["O", 0.9941, 0.151, 0.9073], ["O", 0.4913, 0.9972, 0.9564], ["O", 0.7979, 0.6358, 0.9575], ["Lu", 0.2012, 0.6378, 0.9381], ["O", 0.1579, 0.8065, 0.9571], ["O", 0.8265, 0.2111, 0.6707], ["O", 0.1181, 0.2706, 0.7248], ["Lu", 0.7687, 0.3295, 0.8169], ["Lu", 0.6545, 0.0441, 0.715], ["Lu", 0.6762, 0.0327, 0.935], ["O", 0.4938, 0.4587, 0.9606], ["O", 0.3625, 0.2578, 0.7724], ["Lu", 0.4871, 0.1611, 0.7751], ["O", 0.2946, 0.2536, 0.8925], ["O", 0.2998, 0.6786, 0.6637], ["O", 0.9977, 0.7021, 0.7264], ["Lu", 0.6035, 0.6531, 0.934], ["O", 0.0711, 0.9811, 0.78], ["O", 0.5157, 0.57, 0.6616], ["Lu", 0.8393, 0.6291, 0.864], ["O", 0.9795, 0.4918, 0.6644], ["Lu", 0.8028, 0.4353, 0.9288], ["O", 0.5227, 0.0023, 0.6709], ["Lu", 0.1369, 0.6704, 0.6939], ["O", 0.6512, 0.38, 0.7836], ["O", 0.1227, 0.2693, 0.7827], ["O", 0.809, 0.6659, 0.6659], ["Lu", 0.3221, 0.4087, 0.7551], ["Lu", 0.1429, 0.875, 0.7525], ["Si", 0.8419, 0.362, 0.6806], ["O", 0.808, 0.2613, 0.9098], ["O", 0.8552, 0.9109, 0.7232], ["Lu", 0.3194, 0.9619, 0.9237], ["O", 0.0158, 0.0204, 0.6662], ["Lu", 0.237, 0.201, 0.812], ["O", 0.5795, 0.3791, 0.9139], ["Si", 0.5135, 0.3317, 0.9471], ["O", 0.7018, 0.5945, 0.7261], ["O", 0.7867, 0.7513, 0.9007], ["Si", 0.5451, 0.0254, 0.8673], ["Lu", 0.6065, 0.4818, 0.6892], ["O", 0.1624, 0.0191, 0.7186], ["O", 0.2189, 0.5341, 0.7749], ["O", 0.3668, 0.1852, 0.9559], ["Lu", 0.1141, 0.6076, 0.8704], ["O", 0.3584, 0.1803, 0.6666], ["O", 0.1242, 0.0001, 0.8351], ["Lu", 0.6683, 0.8033, 0.8701], ["O", 0.9422, 0.6103, 0.9034], ["O", 0.4359, 0.9009, 0.8467], ["Lu", 0.1699, 0.1589, 0.9345], ["O", 0.8669, 0.9832, 0.8539], ["O", 0.9455, 0.4121, 0.8492], ["Lu", 0.1919, 0.194, 0.6898], ["O", 0.2821, 0.8359, 0.7231], ["O", 0.6991, 0.3597, 0.6677], ["O", 0.4648, 0.0837, 0.8891], ["O", 0.41, 0.3931, 0.8369], ["O", 0.9338, 0.4464, 0.7816], ["O", 0.0407, 0.7267, 0.8434], ["Lu", 0.9504, 0.8355, 0.6937], ["O", 0.2572, 0.7748, 0.9024], ["O", 0.1851, 0.3503, 0.6627], ["O", 0.3717, 0.6528, 0.9603]]}, "definitions": "The barrier for holes is the channel's valence edge less the insulator's, and that for electrons is the insulator's conduction edge less the channel's. By our own rule, the glass's valence edge passes over one filled level for every 20 anions, which in oxides usually puts it 0.2 to 0.7 eV under the highest, and with nitrogen can put it further. Its conduction edge passes over up to as many empty levels that are spread over fewer than ten atoms.", "run_times": ["r²SCAN and HSE06 on the channel's crystal (4 atoms): 11 s on 16 vCPUs (Intel Xeon).", "melt, quench and vibrations of the glass with PET-MAD, 6 runs (102 atoms): 2,100 to 2,197 s each on 4 vCPUs (AMD EPYC).", "r²SCAN relaxation of the glass in the DFT code, 6 runs (102 atoms): 210 to 1,377 s each on 16 vCPUs (AMD EPYC, Intel Xeon).", "levels of the glass in the DFT code, once with HSE06 and twice with dielectric-dependent PBE0, 6 runs (102 atoms): 785 to 1,165 s each on 16 vCPUs (AMD EPYC, Intel Xeon).", "melt and quench of the insulator on the channel with PET-MAD, 10 runs (279 atoms): 809 to 3,056 s each on 16 vCPUs (AMD EPYC, Intel Xeon).", "r²SCAN relaxation of the stack in the DFT code, 10 runs (369 atoms): 458 to 1,042 s each on 16 vCPUs (Intel Xeon)."]}